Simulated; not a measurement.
{"formula": "ZrCuGa5", "space_group": "P4/mmm", "property": "orbital make-up of the electronic states", "method": {"name": "r²SCAN, with Löwdin's projections of the states", "program": "our DFT code", "known_error": "In our tests on 61 crystals, our DFT code and VASP agreed within 0.05 eV on a centre and 1 point on a share nine times in ten, but another choice of orbitals often changes a share by 10 to 60% of itself, and typically moves a centre by 0.1 eV, or by 0.3 for an early metal's d and 0.7 for a metal's p."}, "notes": ["Our DFT code projects the states on free atoms' orbitals, made orthogonal by Löwdin's method, and our own script averages over energy, so counts and shares are approximate.", "A shell's centre is the mean energy of the middle 80% of its filled states, over all its element's atoms, and its marks are the means around their 10% and 90% points. Its count includes its share of the bonds, so a formally empty shell has one too.", "Energies are from the Fermi level, and states are counted down to −12 eV, or −17 for Zr 4d, Ga 4s and Ga 4p. A shell may have gaps between its marks, so its centre is a mean and needn't be a level. Weight in a distant band can pull a mark far out, and the centre too.", "Densities of states are of both spins, and are converged to about 5%, except beside narrow peaks and in dips. Those at the Fermi level are averaged over about 0.1 eV, so beside a steep edge they take in its tail.", "The rest of the states lies in shells that aren't named, such as most elements' outer s, or in no orbital, as between the atoms. Most metals' empty p shells aren't projected on, so their neighbours' counts and shares take in part of that weight."], "values": {"filled_shells": {"Zr 4d": {"electrons_per_atom": 3.3, "centre_eV": -3.04, "lower_mark_eV": -7.0, "upper_mark_eV": -0.6}, "Cu 3d": {"electrons_per_atom": 9.6, "centre_eV": -4.43, "lower_mark_eV": -5.4, "upper_mark_eV": -3.2}, "Ga 4s": {"electrons_per_atom": 1.1, "centre_eV": -6.89, "lower_mark_eV": -10.3, "upper_mark_eV": -1.9}, "Ga 4p": {"electrons_per_atom": 2.1, "centre_eV": -4.28, "lower_mark_eV": -9.0, "upper_mark_eV": -1.0}}, "states_at_the_fermi_level_per_eV_per_atom": 0.35, "mean_states_per_eV_per_atom_in_ranges_from_the_fermi_level": {"−1.5 to 0 eV": 0.3, "−0.3 to 0 eV": 0.33, "0 to 0.3 eV": 0.38, "0 to 1.5 eV": 0.48}, "shares_at_the_fermi_level_percent": {"Ga 4p": 45, "Zr 4d": 24, "Ga 4s": 22, "Cu 3d": 5, "the rest": 5}, "states_at_the_fermi_level_per_eV_per_atom_of_its_element": {"Zr 4d": 0.58, "Cu 3d": 0.12, "Ga 4s": 0.1, "Ga 4p": 0.22}}, "structure": {"cell": {"a": 4.221, "c": 6.566}, "sites": [["Zr", "1a", 0, 0, 0], ["Cu", "1b", 0, 0, 0.5], ["Ga", "1c", 0.5, 0.5, 0], ["Ga", "4i", 0, 0.5, 0.2986]], "relaxed_in": "r²SCAN", "starting_structure": "a calculated one from the Alexandria database"}, "ground_state": {"method": "r²SCAN", "program": "our DFT code", "energy_above_hull_meV_per_atom": 81, "magnetic_order": "none"}, "notes_on_the_results": {"notes": ["Within 1.5 eV of the Fermi level the density of states, per eV and atom and averaged over about 0.1 eV, is highest (0.73) at the upper end of that range. Within 1.5 eV of the Fermi level it is lowest (0.22) at −1.15 eV."]}, "run_times": {"this_property": ["Our DFT code, r²SCAN single point with density of states (7 atoms, 486 k-points, 2,560-point k-mesh for the density of states): 35 s on 4 vCPUs (AMD EPYC)."]}}